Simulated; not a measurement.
{"material": "amorphous SiO₂/largely crystalline HfO₂ with an oxide layer of 75% Ge and 25% Sc", "family": "dipole layers between amorphous silica and largely crystalline hafnia", "design": {"dopant": "Ge", "codopant": "Sc", "share": 25}, "added_cations_1e14_per_cm2": {"Ge": 5.44, "Sc": 1.81}, "method": "Learned potentials made this structure. NEP89 quenched the two films, and PET-MAD relaxed them, and then, with every mass set to 25 u, melted the middle of the stack at 5000 K, held it at 3200 K for 4.5 ps, cooled it to 1400 K in 9 ps and then to 100 K, and relaxed it. r²SCAN at 500 eV (PAW, Γ point, dipole correction) then relaxed it for up to 12 steps, towards 0.12 eV/Å. Atoms tagged 0 stayed where the potentials put them, and those tagged 2 moved as one body. The undoped stacks' and crystalline oxides' values were calculated beforehand in the DFT code, with the same PAW files. A threshold shift is the vacuum step of a blank, which is the same stack with a layer of HfO₂, less this stack's.", "check_against_measurements": "This method missed its check: for six elements, differences between mean shifts were 0.32 V off, where 0.25 was allowed and predicting no change gives 0.44. That supports a large change's direction, and not its size. The other quantities are unchecked. No measured shift was compared for Ge. Measured with Sc alone, in other stacks: −0.05 V for a whole film of its oxide, with fixed charge taken out (Adachi et al., ECS Transactions 11(4), 157, 2007).", "limits": "There is no silicon channel, gate metal or fixed charge, and the layer was put at the interface by hand. The potentials have no explicit long-range electrostatics. PET-MAD's energies favour large dipoles more than r²SCAN's do, so it probably exaggerates differences between layers. The slab's free faces can set its gap. The melt's height is fixed by an assumed volume for each oxide, which the added thickness mostly repeats.", "note": "This is one small glass. Its step scatters from glass to glass by 0.6 to 1.2 V, depending on the layer, so only the mean of many is a prediction. A state's shares are as the DFT code divides it among the atoms, and another division would give other shares.", "zero_of_the_shifts": "The blank only adds HfO₂ to HfO₂, which should shift nothing, yet its vacuum step lies 0.26 ± 0.05 V from that of the stack with no layer, for an unknown cause. So the zero of these shifts is unsure by about that much, and those from the blank were mostly more negative than the measured ones. This layer's mean shift is negative from the blank and positive from the stack with no layer, so the calculation doesn't show which way it moves a threshold.", "threshold_shift_of_all_cells_V": {"mean": -0.176, "standard_error": 0.079, "cells": 125, "mean_from_the_stack_with_no_layer": 0.093}, "r2SCAN": {"vacuum_step_hafnia_less_silica_eV": 0.461, "slab_gap_eV": 3.83, "highest_filled_state_shares": {"O": 0.96, "Si": 0.0, "Hf": 0.04, "Ge": 0.0, "Sc": 0.0}, "lowest_empty_state_shares": {"O": 0.7, "Si": 0.26, "Hf": 0.01, "Ge": 0.02, "Sc": 0.01}, "threshold_shift_V": -2.083, "largest_force_left_eV_per_angstrom": 0.115, "dopants": {"Ge": {"effective_coordination_number": 4.23, "oxygen_bond_angstrom": 1.773, "share_of_its_oxygens_on_Si": 0.04, "share_of_its_oxygens_on_Hf": 0.88}, "Sc": {"effective_coordination_number": 4.13, "oxygen_bond_angstrom": 2.035, "share_of_its_oxygens_on_Si": 0.33, "share_of_its_oxygens_on_Hf": 0.67}}, "Si_O_Si_bridges": 44, "oxygens_on_one_Si": 7, "O_O_bonds": 0}, "structure_from_the_learned_potentials": {"cell_angstrom": [10.5, 10.5, 29.0], "elements": "O Si O Si O O O Si Si Si Si O O O O O O O Si O O O O O O O O Si Si O O O Si Si Si Si O O O O O Si O Si Si O O Si O O O Si Si Si O O Si O O O O O O O O O O Si Si O O Si O O O O Hf O Hf O Hf O O O O O O O Hf O O O O Hf O Hf Hf Hf Hf Hf O O O O O O O O Hf Hf O O O O O O O O Hf Hf O O Hf O Hf O O Hf O Hf O Hf O O Hf O Hf O Hf Hf O Hf O O O O O O Ge O O Ge O O O O O O Ge Ge O O Sc O Ge Sc Ge", "tags": "11100011011101111000110011011101001011001111000111100000000100000100000112211211111112122112122122112222121111211122211212222222211211212212112211111111111111111111111", "positions_angstrom": [[8.67, 5.043, 12.736], [3.511, 3.163, 12.856], [6.371, 2.318, 10.019], [8.991, 2.382, 6.388], [5.299, 9.043, 7.287], [9.316, 6.219, 5.302], [2.16, 2.383, 13.222], [8.899, 1.116, 11.782], [4.609, 7.704, 7.87], [2.04, 5.257, 11.128], [6.217, 2.61, 11.642], [1.035, 8.928, 12.212], [9.418, 9.768, 7.649], [10.142, 1.723, 12.689], [6.907, 5.624, 9.61], [2.574, 6.761, 10.811], [4.416, 5.049, 9.551], [3.86, 3.095, 8.175], [1.38, 1.75, 6.746], [6.755, 5.609, 5.294], [3.205, 4.484, 11.936], [4.583, 7.844, 9.442], [10.026, 8.776, 5.3], [5.055, 3.831, 6.035], [6.126, 4.248, 11.634], [8.768, 1.334, 10.129], [8.08, 2.36, 7.741], [3.955, 7.619, 10.902], [9.624, 5.808, 11.673], [9.404, 7.394, 11.91], [10.437, 7.407, 7.499], [7.489, 1.811, 12.317], [5.292, 5.45, 5.968], [2.692, 6.386, 6.319], [2.949, 1.32, 9.313], [8.342, 5.941, 8.927], [5.118, 6.569, 11.535], [9.407, 5.484, 10.06], [0.071, 2.704, 6.66], [8.96, 0.892, 5.683], [1.897, 4.424, 9.728], [0.882, 1.619, 13.806], [5.006, 6.033, 15.68], [10.122, 8.807, 11.514], [9.948, 10.167, 6.151], [8.339, 5.241, 7.487], [8.464, 3.611, 5.468], [7.511, 1.568, 9.084], [9.03, 9.988, 11.911], [0.543, 2.105, 15.393], [4.842, 2.273, 12.452], [4.161, 2.634, 6.653], [5.199, 0.071, 7.802], [8.218, 5.172, 5.868], [0.951, 0.298, 6.148], [2.693, 2.35, 5.981], [10.4, 7.28, 5.868], [2.547, 5.174, 7.412], [3.906, 0.121, 8.78], [10.32, 8.774, 9.879], [8.208, 7.57, 8.768], [5.4, 6.366, 7.335], [3.919, 6.022, 5.284], [6.625, 0.3, 8.509], [1.715, 1.569, 8.31], [2.935, 1.854, 10.729], [4.995, 1.237, 6.676], [9.597, 8.398, 8.499], [3.162, 4.442, 8.739], [3.12, 7.67, 7.213], [1.366, 6.71, 5.467], [5.667, 5.339, 10.54], [3.456, 7.059, 17.793], [1.814, 9.663, 23.711], [1.815, 6.165, 23.716], [7.884, 7.881, 16.676], [4.319, 4.352, 19.623], [1.813, 2.662, 23.712], [6.8, 9.515, 17.928], [0.158, 6.122, 20.02], [4.608, 0.976, 19.449], [4.023, 10.063, 14.597], [2.783, 4.543, 16.831], [0.477, 4.161, 18.006], [6.896, 7.021, 13.938], [4.22, 4.415, 21.702], [3.909, 4.066, 14.167], [9.469, 4.42, 21.701], [2.965, 7.913, 23.287], [5.452, 9.565, 19.998], [0.334, 9.771, 20.09], [9.473, 7.912, 21.702], [2.568, 5.16, 19.606], [2.962, 0.913, 23.284], [6.74, 0.915, 21.899], [0.045, 0.121, 16.079], [0.379, 9.663, 22.182], [5.63, 6.164, 22.186], [4.074, 8.058, 19.627], [9.944, 7.939, 19.286], [9.466, 0.919, 21.699], [1.494, 4.415, 21.897], [9.506, 9.667, 23.65], [9.504, 2.667, 23.652], [5.718, 7.816, 18.172], [9.507, 6.164, 23.658], [4.717, 0.009, 17.569], [6.75, 10.034, 16.054], [2.719, 9.122, 13.314], [9.576, 4.379, 19.5], [6.744, 4.416, 21.896], [8.739, 5.365, 15.604], [10.291, 2.571, 20.089], [1.664, 7.969, 18.993], [4.216, 0.914, 21.702], [7.066, 6.164, 23.715], [4.256, 9.666, 23.66], [3.042, 10.011, 19.519], [4.906, 3.821, 15.905], [8.211, 0.915, 23.284], [0.94, 1.106, 18.244], [4.256, 6.162, 23.655], [8.216, 7.914, 23.286], [1.499, 7.914, 21.896], [2.962, 4.412, 23.286], [7.063, 2.666, 23.713], [6.746, 7.913, 21.898], [5.626, 2.666, 22.186], [7.065, 9.663, 23.712], [9.654, 0.755, 19.365], [6.742, 0.977, 18.747], [5.627, 9.663, 22.187], [5.337, 4.78, 17.824], [8.405, 9.373, 19.217], [0.377, 2.665, 22.183], [5.06, 6.234, 20.092], [8.214, 4.415, 23.285], [1.491, 0.914, 21.895], [1.89, 2.803, 17.276], [0.379, 6.166, 22.186], [5.422, 2.71, 20.143], [1.703, 5.934, 18.068], [4.221, 7.92, 21.705], [4.253, 2.664, 23.654], [3.842, 9.004, 11.667], [8.504, 6.156, 18.688], [3.514, 2.056, 16.054], [1.284, 0.093, 14.218], [7.687, 5.454, 14.162], [10.493, 6.893, 17.32], [0.651, 5.316, 11.926], [3.76, 0.275, 16.128], [9.365, 9.658, 14.948], [2.176, 10.047, 16.694], [3.279, 7.309, 13.75], [10.456, 9.413, 17.732], [8.95, 1.144, 17.348], [6.358, 4.365, 14.374], [7.476, 2.147, 17.623], [1.624, 9.785, 18.483], [8.078, 3.44, 18.599], [6.353, 2.566, 16.408], [7.629, 8.81, 14.896], [3.328, 2.501, 18.726], [5.02, 6.457, 17.33], [4.76, 6.058, 13.694], [8.825, 6.443, 16.973]]}, "structure_after_r2SCAN": {"cell_angstrom": [10.5, 10.5, 29.0], "elements": "O Si O Si O O O Si Si Si Si O O O O O O O Si O O O O O O O O Si Si O O O Si Si Si Si O O O O O Si O Si Si O O Si O O O Si Si Si O O Si O O O O O O O O O O Si Si O O Si O O O O Hf O Hf O Hf O O O O O O O Hf O O O O Hf O Hf Hf Hf Hf Hf O O O O O O O O Hf Hf O O O O O O O O Hf Hf O O Hf O Hf O O Hf O Hf O Hf O O Hf O Hf O Hf Hf O Hf O O O O O O Ge O O Ge O O O O O O Ge Ge O O Sc O Ge Sc Ge", "tags": "11100011011101111000110011011101001011001111000111100000000100000100000112211211111112122112122122112222121111211122211212222222211211212212112211111111111111111111111", "positions_angstrom": [[8.635, 4.69, 12.518], [3.422, 2.756, 12.483], [6.473, 2.37, 9.974], [8.991, 2.382, 6.388], [5.299, 9.043, 7.287], [9.316, 6.219, 5.302], [2.11, 1.976, 13.009], [8.868, 0.911, 11.738], [4.609, 7.704, 7.87], [2.001, 5.149, 11.095], [6.248, 2.502, 11.614], [0.899, 8.534, 12.215], [9.418, 9.768, 7.649], [10.115, 1.426, 12.658], [6.943, 5.581, 9.655], [2.564, 6.62, 10.695], [4.447, 5.018, 9.492], [3.86, 3.095, 8.175], [1.38, 1.75, 6.746], [6.755, 5.609, 5.294], [3.151, 4.311, 11.864], [4.577, 7.839, 9.438], [10.026, 8.776, 5.3], [5.055, 3.831, 6.035], [5.99, 4.151, 11.637], [8.794, 1.182, 10.084], [8.08, 2.36, 7.741], [3.919, 7.502, 10.868], [9.567, 5.621, 11.599], [9.201, 7.185, 11.856], [10.437, 7.407, 7.499], [7.504, 1.669, 12.248], [5.292, 5.45, 5.968], [2.692, 6.386, 6.319], [2.992, 1.383, 9.272], [8.342, 5.941, 8.927], [5.085, 6.481, 11.487], [9.459, 5.41, 9.958], [0.071, 2.704, 6.66], [8.96, 0.892, 5.683], [1.87, 4.334, 9.675], [0.883, 1.25, 13.727], [4.979, 5.372, 15.444], [9.993, 8.581, 11.518], [9.948, 10.167, 6.151], [8.339, 5.241, 7.487], [8.464, 3.611, 5.468], [7.553, 1.538, 9.071], [8.915, 9.782, 11.856], [0.538, 1.664, 15.301], [4.857, 1.953, 12.194], [4.161, 2.634, 6.653], [5.199, 0.071, 7.802], [8.218, 5.172, 5.868], [0.951, 0.298, 6.148], [2.693, 2.35, 5.981], [10.4, 7.28, 5.868], [2.547, 5.174, 7.412], [3.906, 0.121, 8.78], [10.299, 8.684, 9.897], [8.208, 7.57, 8.768], [5.4, 6.366, 7.335], [3.919, 6.022, 5.284], [6.625, 0.3, 8.509], [1.715, 1.569, 8.31], [2.964, 1.978, 10.676], [4.995, 1.237, 6.676], [9.597, 8.398, 8.499], [3.162, 4.442, 8.739], [3.12, 7.67, 7.213], [1.366, 6.71, 5.467], [5.67, 5.275, 10.522], [3.398, 6.399, 17.535], [1.73, 8.987, 23.45], [1.731, 5.49, 23.455], [7.831, 7.269, 16.446], [4.247, 3.679, 19.367], [1.728, 1.987, 23.451], [6.752, 8.857, 17.691], [0.081, 5.462, 19.769], [4.56, 0.321, 19.233], [4.032, 9.516, 14.442], [2.708, 3.917, 16.602], [0.403, 3.542, 17.797], [6.776, 6.435, 13.76], [4.135, 3.74, 21.441], [3.876, 3.52, 13.906], [9.384, 3.745, 21.44], [2.88, 7.238, 23.026], [5.393, 8.897, 19.743], [0.262, 9.123, 19.831], [9.388, 7.237, 21.442], [2.508, 4.525, 19.36], [2.877, 0.238, 23.024], [6.656, 0.24, 21.638], [-0.027, -0.434, 15.896], [0.294, 8.988, 21.921], [5.545, 5.489, 21.926], [4.001, 7.394, 19.37], [9.887, 7.282, 19.047], [9.381, 0.244, 21.438], [1.41, 3.74, 21.636], [9.421, 8.992, 23.389], [9.419, 1.992, 23.391], [5.64, 7.176, 17.906], [9.423, 5.489, 23.397], [4.72, -0.592, 17.356], [6.763, 9.45, 15.83], [2.598, 8.66, 13.306], [9.473, 3.733, 19.25], [6.66, 3.741, 21.635], [8.691, 4.79, 15.356], [10.17, 1.91, 19.822], [1.598, 7.321, 18.747], [4.131, 0.239, 21.441], [6.982, 5.489, 23.454], [4.172, 8.99, 23.399], [2.991, 9.349, 19.255], [4.845, 3.17, 15.636], [8.126, 0.24, 23.023], [0.877, 0.452, 18.013], [4.172, 5.487, 23.394], [8.131, 7.238, 23.025], [1.415, 7.239, 21.635], [2.877, 3.737, 23.025], [6.978, 1.991, 23.452], [6.662, 7.238, 21.637], [5.541, 1.99, 21.925], [6.981, 8.988, 23.452], [9.546, 0.093, 19.124], [6.786, 0.323, 18.543], [5.543, 8.988, 21.926], [5.272, 4.102, 17.566], [8.354, 8.708, 18.964], [0.292, 1.99, 21.922], [5.002, 5.564, 19.817], [8.129, 3.74, 23.024], [1.406, 0.239, 21.634], [1.802, 2.201, 17.096], [0.294, 5.49, 21.925], [5.386, 2.054, 19.882], [1.636, 5.302, 17.832], [4.137, 7.245, 21.444], [4.168, 1.989, 23.393], [3.696, 8.846, 11.667], [8.412, 5.539, 18.458], [3.432, 1.465, 15.84], [1.267, -0.288, 14.09], [7.592, 4.889, 13.968], [10.422, 6.257, 17.086], [0.619, 5.24, 11.889], [3.72, -0.289, 15.967], [9.384, 9.045, 14.72], [2.148, 9.41, 16.461], [3.162, 6.819, 13.583], [10.402, 8.772, 17.461], [8.92, 0.544, 17.079], [6.405, 3.655, 14.155], [7.408, 1.502, 17.362], [1.553, 9.143, 18.243], [8.001, 2.851, 18.261], [6.227, 1.857, 16.185], [7.615, 8.226, 14.678], [3.266, 1.841, 18.521], [4.966, 5.784, 17.102], [4.613, 5.516, 13.493], [8.754, 5.822, 16.752]]}, "run_times": ["melt and quench of 2 cells with the learned potential PET-MAD, 64 runs (167 atoms): 2,068 to 11,118 s each on 4 vCPUs (AMD EPYC, Intel Xeon).", "r²SCAN relaxation, 128 runs (167 atoms): 99 to 1,210 s each on 16 vCPUs (AMD EPYC, Intel Xeon).", "HSE06 single point, 4 runs (167 atoms): 429 to 736 s each on 16 vCPUs (AMD EPYC)."]}